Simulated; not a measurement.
{"formula": "Ti6InGa2", "space_group": "P4_2/mnm", "property": "a calculation that gave no result", "of": {"calculation": "magnetocrystalline anisotropy", "settings": {"functional": "r2SCAN", "self-consistent": false}}, "method": {"name": "magnetocrystalline anisotropy, for the crystal as relaxed in r²SCAN", "program": "dft"}, "notes": ["The remaining notes are on the crystal's structure and ground state.", "r²SCAN can give a metal moments that are too large, or that the real one lacks, and can choose the wrong order."], "caution": "The crystal's structure or ground state is in some doubt; see the notes after the results.", "structure": {"cell": {"a": 8.84, "c": 3.936}, "sites": [["Ti", "4f", 0.3314, 0.3314, 0], ["Ti", "8i", 0.0138, 0.6643, 0], ["In", "2a", 0, 0, 0], ["Ga", "4g", 0.3274, 0.6726, 0]], "relaxed_in": "r²SCAN", "starting_structure": "a calculated one from the Alexandria database"}, "ground_state": {"method": "r²SCAN", "program": "dft", "energy_above_hull_meV_per_atom": 75, "magnetic_order": "antiferromagnetic"}, "notes_on_the_results": {"notes": ["The anisotropy is not settled, since the spins' response to spin–orbit coupling could not be solved.", "The remaining notes are on the crystal's structure and ground state.", "In its magnetic order, a distortion shifts atoms by up to 0.02 Å, which is averaged out in the structure that is given."]}, "run_times": {"this_calculation": ["r²SCAN single point with force-theorem magnetic anisotropy, stopped by an error (18 atoms, 180 k-points, spin-polarised): 6.7 min on 16 vCPUs (Intel Xeon)."]}}